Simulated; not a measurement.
{"formula": "LiNpSb2O8", "space_group": "Cmmm", "property": "electric field gradients and quadrupole couplings", "method": {"name": "r²SCAN+U (U = 1 eV on Np)", "program": "dft", "known_error": "In our tests on 74 crystals, none a known magnet or with a U, 83 quadrupole couplings lay typically 10% from the measured ones, but small ones can be far off, and in four salts with nearly degenerate d orbitals Fe's Mössbauer splittings were mostly 1.6 to 3 times too large."}, "notes": ["The gradients are for atoms at rest. Vzz is the tensor's principal value of largest size. A coupling is the size of eQVzz/h, for the isotope's tabulated quadrupole moment Q (Stone, IAEA, INDC(NDS)-0833, 2021). A site's number counts its element's sites in the structure's order.", "Spin–orbit coupling is left out, which can move the gradients at and beside Np and Sb. In our tests it moved some heavy elements' by next to nothing, and Bi's in Bi₂Se₃ by over half.", "The gradients are those of the magnetic state, whose order, uneven filling of the orbitals or slight distortion can give a site a gradient or an asymmetry that the structure's symmetry forbids. Where it makes a site's atoms differ, the largest is given. An NQR line leaves out the hyperfine field of that order, which would split it.", "The remaining notes are on the crystal's structure and ground state.", "The ground state's moments on neptunium are the spins alone, without the orbital moments that spin–orbit coupling brings. The real moments on neptunium, and their order, may be quite different, or they may vanish.", "r²SCAN+U can choose the wrong magnetic order, or give one to a crystal that really has none."], "caution": "Some of these results are doubtful; see the notes after them.", "structure": {"cell": {"a": 6.787, "b": 7.252, "c": 6.127}, "sites": [["Li", "2a", 0, 0, 0], ["Np", "2d", 0, 0, 0.5], ["Sb", "4l", 0, 0.5, 0.2425], ["O", "4i", 0, 0.3191, 0], ["O", "4j", 0, 0.3221, 0.5], ["O", "8o", 0.2078, 0, 0.2552]], "relaxed_in": "r²SCAN+U (U = 1 eV on Np)", "starting_structure": "a calculated one from the Alexandria database"}, "values": {"sites": {"Li": {"Vzz_1e21_V_per_m2": -0.112, "asymmetry": 0.5, "isotope": "7Li", "quadrupole_coupling_size_MHz": 0.108, "highest_NQR_line_MHz": 0.056}, "Np": {"Vzz_1e21_V_per_m2": null}, "Sb": {"Vzz_1e21_V_per_m2": 6.88, "asymmetry": 0.53, "Vzz_axis": "along b", "isotope": "121Sb", "quadrupole_coupling_size_MHz": 90.4, "highest_NQR_line_MHz": 25.8}, "O1": {"Vzz_1e21_V_per_m2": -11.8, "asymmetry": 0.85, "isotope": "17O", "quadrupole_coupling_size_MHz": 7.3, "highest_NQR_line_MHz": 1.98}, "O2": {"Vzz_1e21_V_per_m2": -9.82, "asymmetry": 0.58, "isotope": "17O", "quadrupole_coupling_size_MHz": 6.08, "highest_NQR_line_MHz": 1.72}, "O3": {"Vzz_1e21_V_per_m2": 7.9, "asymmetry": 0.14, "isotope": "17O", "quadrupole_coupling_size_MHz": 4.89, "highest_NQR_line_MHz": 1.46}}}, "ground_state": {"method": "r²SCAN+U", "program": "dft", "energy_above_hull_meV_per_atom": 50, "magnetic_order": "antiferromagnetic"}, "notes_on_the_results": {"notes": ["In 10²¹ V/m², Vzz comes out as +18.5 (asymmetry 0.43) at Np. That isn't given as a value, since the f shell may be partly filled, and this calculation can't be relied on for which of its orbitals are filled.", "By Löwdin's projections, Sb's p orbital along the axis of Vzz holds 0.56 electrons, and the two across it 0.59 each on average. These counts move charge from anions to cations, so they compare only between sites with like neighbours, and to about 0.03 electron. In our tests an imbalance of under 0.2 electron followed the gradient poorly.", "Where the asymmetry is near 1, Vzz's sign and axis say little.", "The remaining notes are on the crystal's structure and ground state.", "The electrons with a U may settle in several states, and this is the lowest that a search found in this cell."]}, "run_times": {"this_property": ["r²SCAN+U single point with electric field gradients (24 atoms, 128 k-points, spin-polarised): 18 s on 16 vCPUs (Intel Xeon).", "r²SCAN+U single point (24 atoms, 128 k-points, spin-polarised): 27 s on 16 vCPUs (Intel Xeon).", "Together these used 12 vCPU-minutes."]}}